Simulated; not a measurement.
{"formula": "Ga4AlSb5", "space_group": "R3m", "property": "point defect", "of": {"defect": "Ga on Al's site"}, "method": {"name": "r²SCAN+rVV10 supercell at one k-point, searched from several starting structures in PBEsol, corrected for its size, and set against HSE06's band edges", "program": "VASP 6.6.1, with our DFT code for the band edges and the permittivity, and pydefect 0.10.1 for the correction", "known_error": "This sort of defect wasn't checked systematically, but donors' levels deeper than 0.1 eV were 0.4 eV from measured ones on average, and anion vacancies' 0.6 eV; formation energies were 0.5 eV off for Schottky and Frenkel pairs, nearly all in halides, and a like calculation of neutral oxygen vacancies was 0.8 eV off."}, "notes": ["Charges from +2 to −2 were calculated, in a supercell of 70 atoms whose images lie 11.4 Å apart. There, at one mean-value k-point, away from Γ, VASP relaxed 15 defect structures with PBEsol, and then, with r²SCAN+rVV10, the best at each charge that the defect held. A relaxation stops, often at its first step in the second functional, once it is predicted to gain under 4 meV more in the first or 8 meV in the second, and that gain is counted. One that runs out of steps may have up to 50 meV left. The size correction (after Kumagai and Oba) uses a static permittivity of 15.0 to 15.2 by axis.", "An electron that might trap itself beside it wasn't sought. Only the nearest neighbours are listed, so longer bonds may be left out.", "The remaining notes are on the crystal's structure and ground state.", "Without spin–orbit coupling, a narrow gap in r²SCAN+rVV10 of a compound of Sb, Te, Hg or Tl can be too wide as well as too narrow.", "With spin–orbit coupling a gap in r²SCAN+rVV10 is usually too narrow, so it needn't be nearer the real one than the gap without."], "structure": {"cell": {"a": 4.325, "c": 52.961}, "sites": [["Ga", "3a", 0, 0, 0], ["Ga", "3a", 0, 0, 0.2004], ["Ga", "3a", 0, 0, 0.3998], ["Ga", "3a", 0, 0, 0.6002], ["Al", "3a", 0, 0, 0.8], ["Sb", "3a", 0, 0, 0.0499], ["Sb", "3a", 0, 0, 0.2503], ["Sb", "3a", 0, 0, 0.4498], ["Sb", "3a", 0, 0, 0.6501], ["Sb", "3a", 0, 0, 0.8504]], "relaxed_in": "r²SCAN+rVV10", "starting_structure": "a guess, made by putting other elements into another crystal's structure, and relaxing or resizing it with learned potentials"}, "values": {"host_band_gap_eV": 0.96, "stable_charges": [0], "transition_levels": [], "formation_energy_with_fermi_level_at_valence_band_top_eV": {"0": -0.02}, "formation_energy_with_fermi_level_in_mid_gap_eV": -0.02, "growth_for_these_energies": {"favours_the_defect": "most", "chemical_potentials_from_elements_at_0_K_eV": {"Ga": 0.0, "Al": -0.06}, "in_equilibrium_with": ["solid AlSb from the Materials Project", "solid GaSb from the Materials Project"]}}, "ground_state": {"method": "r²SCAN+rVV10", "program": "our DFT code", "energy_above_hull_meV_per_atom": 1, "magnetic_order": "none"}, "notes_on_the_results": {"notes": ["Aligned by the mean electrostatic potential, HSE06's valence-band top lies 0.15 eV below r²SCAN+rVV10's, and its conduction-band bottom 0.21 eV above r²SCAN+rVV10's, whose gap is 0.60 eV with the supercell's settings. These values leave out spin–orbit coupling, which narrows the ground state's gap by 0.21 eV. Unless it is said below, a deep level stays put while those edges move, so its depth changes by that edge's shift.", "The defect is neutral at every Fermi level, with no level in the gap.", "At a charge of 0, it has 4 Sb at 2.64 Å, where Al had 4 Sb at 2.66 Å.", "When neutral it costs about nothing, so it mixes freely with the host."]}, "run_times": {"this_property": ["Our DFT code, r²SCAN single point, 2 runs (10 atoms): 9 s (49 k-points) and 15 s (169 k-points) on 4 vCPUs (AMD EPYC).", "Our DFT code, r²SCAN single point with band energies, 3 runs (10 atoms, 100 k-points): from 14 s (bands at 7 k-points) to 27 s (bands at 55 k-points) on 4 vCPUs (AMD EPYC), summing to 57 s.", "Our DFT code, HSE06 single point with band energies (10 atoms, 64 k-points, bands at 2 k-points): 2.0 min on 16 vCPUs (AMD EPYC).", "Our DFT code, r²SCAN DFPT Γ-point phonons, permittivity and Born charges with their ground state (10 atoms, 169 k-points, further k-points of its own for the field's response): 4.4 min on 16 vCPUs (AMD EPYC).", "pydefect, finite-size charge corrections, 12 runs: 2 to 3 s each on 4 vCPUs (AMD EPYC), summing to 31 s.", "Its runs, timed or not, include those on the perfect crystal, and any on an element, but not those behind its hull of competing phases."]}}